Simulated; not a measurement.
{"formula": "UVF6", "space_group": "Fm-3m", "property": "band gap", "method": {"name": "HSE06, without phonons or spin–orbit coupling", "program": "dft", "known_error": "We have no test on such magnets, and in our tests on four magnetic dioxides of actinides HSE06 missed the measured gap by 0.3 eV on average."}, "notes": ["The least direct gap is taken within one spin.", "HSE06 can hold up moments and open a false gap in a compound that is really a metal, as many with one d electron or a mixed valence are.", "Spin–orbit coupling, which is left out, splits a partly filled f shell, and may change this gap markedly.", "The remaining notes are on the crystal's structure and ground state.", "The ground state's moments on uranium are the spins alone, without the orbital moments that spin–orbit coupling brings. The real moments on uranium, and their order, may be quite different, or they may vanish.", "An order of f orbitals can distort a crystal far more here than it really does.", "r²SCAN+U can choose the wrong magnetic order, or give one to a crystal that really has none."], "caution": "Some of these results are doubtful; see the notes after them.", "structure": {"cell": {"a": 8.515}, "sites": [["U", "4a", 0, 0, 0], ["V", "4b", 0.5, 0.5, 0.5], ["F", "24e", 0.2577, 0, 0]], "relaxed_in": "r²SCAN+U (U = 1 eV on uranium and 1 eV on V)", "starting_structure": "a calculated one from the Alexandria database"}, "values": {"band_gap_eV": 2.08, "gap_type": "indirect, but nearly direct", "valence_top_at": "L", "conduction_bottom_at": "X", "least_direct_gap_eV": 2.09, "least_direct_gap_at": "X", "band_gap_with_spin_orbit_eV": null, "sizes_of_the_largest_moments_within_atomic_spheres_μB": {"V": 2.26, "U": 1.7}}, "ground_state": {"method": "r²SCAN+U", "program": "dft", "energy_above_hull_meV_per_atom": 53, "band_gap_eV": 0.87, "band_gap_with_spin_orbit_eV": 0.8, "magnetic_order": "ferromagnetic"}, "notes_on_the_results": {"notes": ["Both edges belong to the majority spin.", "HSE06's state is the lower of two that were found with the d or f orbitals filled differently, by 101 meV per atom.", "HSE06 with spin–orbit coupling isn't set up here for magnets. The change that the coupling makes in r²SCAN+U would leave a gap of 2.01 eV, but what it does to this partly filled shell there needn't hold in HSE06.", "The remaining notes are on the crystal's structure and ground state.", "An order of the f orbitals strains the crystal by up to 1.7% and shifts atoms by up to 0.02 Å, which is averaged out in the structure that is given."]}, "run_times": {"this_property": ["HSE06 single point with band energies, 2 runs (8 atoms, 4×4×4 k-mesh, bands at 1 k-point, spin-polarised): 61 s to 2.2 min each on 16 vCPUs (Intel Xeon).", "PBEsol+U single point, 2 runs (8 atoms, 16 k-points, spin-polarised): 5 s each on 4 vCPUs (Intel Xeon).", "PBEsol+U search for the lowest filling of the orbitals (8 atoms, 16 k-points, spin-polarised, light settings): 16 s on 4 vCPUs (Intel Xeon).", "Together these used 54 vCPU-minutes."]}}